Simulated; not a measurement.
{"formula": "BaNi2Ir", "space_group": "R-3m", "property": "orbital make-up of the electronic states", "method": {"name": "r²SCAN, with Löwdin's projections of the states", "program": "our DFT code", "known_error": "In our tests on 61 crystals, our DFT code and VASP agreed within 0.05 eV on a centre and 1 point on a share nine times in ten, but another choice of orbitals often changes a share by 10 to 60% of itself, and typically moves a centre by 0.1 eV, or by 0.3 for an early metal's d and 0.7 for a metal's p."}, "notes": ["Our DFT code projects the states on free atoms' orbitals, made orthogonal by Löwdin's method, and our own script averages over energy, so counts and shares are approximate.", "A shell's centre is the mean energy of the middle 80% of its filled states, over all its element's atoms, and its marks are the means around their 10% and 90% points. Its count includes its share of the bonds, so a formally empty shell has one too.", "Energies are from the Fermi level, and states are counted down to −12 eV, or −17 for Ba 5p. A shell may have gaps between its marks, so its centre is a mean and needn't be a level. Weight in a distant band can pull a mark far out, and the centre too.", "Densities of states are of both spins, and are converged to about 5%, except beside narrow peaks and in dips. Those at the Fermi level are averaged over about 0.1 eV, so beside a steep edge they take in its tail.", "The rest of the states lies in shells that aren't named, such as most elements' outer s, or in no orbital, as between the atoms. Most metals' empty p shells aren't projected on, so their neighbours' counts and shares take in part of that weight.", "The empty d shell of Ba is projected on for the shares, and not for the counts.", "The d shell of Ba is wide enough to take in part of the neighbours' states, so its weight at the Fermi level can be too high.", "These states are calculated without spin–orbit coupling, which would split Ba 5p and Ir 5d.", "The remaining notes are on the crystal's structure and ground state.", "The magnetic orders were compared without spin–orbit coupling, which is strong on Ir, and can change which is lowest."], "caution": "The crystal's structure or ground state is in some doubt; see the notes after the results.", "structure": {"cell": {"a": 4.202, "c": 16.267}, "sites": [["Ba", "3a", 0, 0, 0], ["Ni", "6c", 0, 0, 0.1803], ["Ir", "3b", 0, 0, 0.5]], "relaxed_in": "r²SCAN", "starting_structure": "a calculated one from the Alexandria database"}, "values": {"filled_shells": {"Ba 5p": {"electrons_per_atom": 6.0, "centre_eV": -13.59, "lower_mark_eV": -13.9, "upper_mark_eV": -13.3}, "Ni 3d": {"electrons_per_atom": 8.8, "centre_eV": -1.96, "lower_mark_eV": -3.9, "upper_mark_eV": -0.7}, "Ir 5d": {"electrons_per_atom": 8.2, "centre_eV": -2.87, "lower_mark_eV": -4.8, "upper_mark_eV": -0.8}}, "states_at_the_fermi_level_per_eV_per_atom": 1.25, "mean_states_per_eV_per_atom_in_ranges_from_the_fermi_level": {"−1.5 to 0 eV": 1.52, "−0.3 to 0 eV": 0.58, "0 to 0.3 eV": 0.9, "0 to 1.5 eV": 0.67}, "shares_at_the_fermi_level_percent": {"Ni 3d": 56, "Ir 5d": 38, "Ba 5d": 2, "the rest": 4}, "states_at_the_fermi_level_per_eV_per_atom_of_its_element": {"Ba 5d": 0.11, "Ni 3d": 1.4, "Ir 5d": 1.88}}, "ground_state": {"method": "r²SCAN", "program": "our DFT code", "energy_above_hull_meV_per_atom": 26, "magnetic_order": "ferromagnetic", "kind_of_order_is_decided_in_this_method": false}, "notes_on_the_results": {"notes": ["Within 1.5 eV of the Fermi level the density of states, per eV and atom and averaged over about 0.1 eV, is highest (3.04) at the lower end of that range. Within 1.5 eV of the Fermi level it is lowest (0.44) at +0.30 eV.", "The remaining notes are on the crystal's structure and ground state.", "The magnetic order is undecided, since the lowest states are too close to rank with confidence. DFT often gives a metal weak moments that the real one lacks, so this one's may not be real."]}, "run_times": {"this_property": ["Our DFT code, r²SCAN single point with density of states, 2 runs (4 atoms, 10×10×10 k-mesh, 19×19×19 k-mesh for the density of states, spin-polarised): 27 to 32 s each on 16 vCPUs (AMD EPYC).", "Of these, the runs added for the analysis of the shells (methods run: r²SCAN) used 7.2 vCPU-minutes.", "Of these, the runs added for the analysis of the Fermi level (methods run: r²SCAN) used 8.5 vCPU-minutes.", "A calculation may also rest on runs that weren't added for it."]}}